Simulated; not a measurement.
{"title": "The residual resistivity of CoSi (B20) with N between the sites, 6.2 for each 100 of all its sites", "composition, at.%": {"Co": 47.1, "Si": 47.1, "N": 5.9}, "the perfect crystal": "CoSi (B20), P2_13 (198)", "series": ["The residual resistivity of CoSi (B20) with N between the sites", "The residual resistivity of CoSi (B20) with defects, about 6 for each 100 of all the crystal's sites", "The residual resistivity of conductors with N between the sites, about 6 for each 100 of all the crystal's sites"], "method": "The Kubo–Greenwood formula, summed by our own script on the levels and velocities of plane-wave PAW DFT in VASP 6.6.1, in PBEsol, r²SCAN and LDA, all on structures that PBEsol relaxed at 520 eV on 2×2×2 k-points. Each method has one self-consistent run on each cell, on 8 other inequivalent k-points, at 400 eV, with a Gaussian smearing of 0.1 eV and the PBE PAW datasets N, Si and Co. The moments are collinear and began parallel, but were free to turn over, and no other magnetic order was tried. Each spin's resistivity is fitted alone, and the two are combined in parallel, as if no spin flipped. PBEsol comes first, since r²SCAN tends to overestimate metals' moments. Since weak moments are easily lost, each run's charge first settled without spin, and moments of 0.8 μB on each Co then had 20 steps of plain mixing, before Pulay's. The atoms' relaxation lacked that care, and may have had smaller moments or none. The perfect crystal was run without spin. A periodic cell conducts perfectly by itself, so each one's conductivity, as a mean over directions, was summed with an added scattering rate η of 0.1 to 0.5 eV (a Lorentzian's half width), and fitted to 1/(ρ + aη) + cη. The result is the cells' mean ρ, and the extrapolation is our own. The atoms are at rest, so it leaves out phonons, as well as grain boundaries, surfaces, spin–orbit coupling and localisation beyond the cell.", "structures found by": "Three supercells of different shapes each had 96 Co and 96 Si sites. In each, 12 N atoms were put at random, but at least 2.45 Å apart, on images of one place. That place is the lowest that the learned potential PET-MAD found for a lone one, by relaxing it from 8 holes and points between neighbours. Each cell was shaken and relaxed on PET-MAD, and PBEsol then relaxed its atoms and its cell. The disorder is frozen in, and wasn't annealed. We didn't calculate whether the crystal would hold so much, or would hold it in this form, so a real film may instead have other defects, clusters or a second phase.", "our tests": "We compared about 680 of our results with about 3 defects for each 100 sites, in PBEsol, with the dilute limit by another method and program, which they needn't match exactly. In hosts with ample carriers, about 530 defects with no spin gave a median of 0.99 times that limit, with four fifths between 0.78 and 1.22 times, and all between 0.3 and 2.5. Another 70 weak scatterers, whose limit is under 5 µΩ·cm, gave 0.8 to 2.3 times, and 34 that were run with spin 0.2 to 1.9. In semimetals and other hosts with few carriers, 46 gave 0.1 to 3.3 times. That leaves out the cases that we call unresolved and ten whose guests lay in another place, and no larger amount was compared. The functionals share these errors, so their spread is no bound on them.", "lab check": "This method narrowly passed its lab check on crystals. r²SCAN (or PBEsol, for three with moments) was off by a factor of 1.32 on average, where our limit for passing is 1.35, against the measured residual resistivities of 21 crystals with 2 to 26% of vacancies or solutes. It gave 0.6 to 1.3 times the measured value, but 3.5 times for one nitride whose perfect crystal is unstable. It put in the right order all ten pairs that differ only in amount, and whose measured values differ by over 20%. None had interstitials or exchanged atoms, and none was of NiAl, TiN, Ru, Mo, Rh or Ir.", "doubts": ["Its moments began parallel, and its electrons' spins never flip. Unaligned moments or spin–orbit coupling could raise the value. r²SCAN tends to overestimate metals' moments.", "Some of these results are doubtful; see the notes after them."], "results": {"PBEsol": {"the residual resistivity, in µΩ·cm": 402, "the same from each cell alone, µΩ·cm": [423, 346, 437], "the same from η of 0.2 to 0.6 eV, µΩ·cm": 389, "the same for each spin alone, along the starting moments and against them, as a mean over the cells with spin, µΩ·cm": [800, 800], "the same for the perfect crystal, which should give zero, µΩ·cm": 312.3, "states at the Fermi level, per eV and atom": 0.33, "the perfect crystal's states there": 0.16, "mean and largest size of an atom's moment, μB": [0.0, 0.0], "each cell's net moment and the sum of its atoms' moments' sizes, μB": [[0.0, 0.0], [0.0, 0.0], [0.0, 0.0]]}, "r²SCAN": {"the residual resistivity, in µΩ·cm": 461, "the same from each cell alone, µΩ·cm": [476, 421, 487], "the same from η of 0.2 to 0.6 eV, µΩ·cm": 439, "the same for each spin alone, along the starting moments and against them, as a mean over the cells with spin, µΩ·cm": [860, 1000], "the same for the perfect crystal, which should give zero, µΩ·cm": 372.7, "states at the Fermi level, per eV and atom": 0.28, "the perfect crystal's states there": 0.15, "mean and largest size of an atom's moment, μB": [0.05, 0.92], "each cell's net moment and the sum of its atoms' moments' sizes, μB": [[5.1, 9.3], [8.8, 12.6], [3.6, 8.7]]}, "LDA": {"the residual resistivity, in µΩ·cm": 397, "the same from each cell alone, µΩ·cm": [418, 343, 431], "the same from η of 0.2 to 0.6 eV, µΩ·cm": 385, "the same for each spin alone, along the starting moments and against them, as a mean over the cells with spin, µΩ·cm": [790, 790], "the same for the perfect crystal, which should give zero, µΩ·cm": 291.0, "states at the Fermi level, per eV and atom": 0.33, "the perfect crystal's states there": 0.17, "mean and largest size of an atom's moment, μB": [0.0, 0.0], "each cell's net moment and the sum of its atoms' moments' sizes, μB": [[0.0, 0.0], [0.0, 0.0], [0.0, 0.0]]}}, "the methods' range, as % of their mean": 15, "the resistivity over the number of defects for each 100 of all the sites, µΩ·cm": {"PBEsol": 64, "r²SCAN": 74, "LDA": 64}, "each element's rough share of the states at the Fermi level within the atoms' spheres, in PBEsol, %": {"Co": 92, "Si": 5, "N": 3}, "the relaxed cells, in PBEsol": {"density, g/cm³": 6.58, "the perfect crystal's density, g/cm³": 6.85, "swelling over the perfect crystal with as many sites, % by volume (unsure by 0.5 points or more)": 6.1, "a guest's mean number of host atoms within 1.25 times its distance from the second nearest": {"Si": 2.1, "Co": 2.5}, "the largest principal strain of any cell against the perfect crystal, at equal volumes, % (unsure by up to 2 points)": 1.1, "rms move of the atoms from their sites, Å": 0.18, "shortest and typical distance from an atom of the first element to the nearest of the second, Å": {"N–N": [2.74, 3.19], "N–Co": [1.81, 1.83], "N–Si": [1.7, 1.72], "Co–Co": [2.45, 2.65], "Co–Si": [2.13, 2.28], "Si–Si": [2.43, 2.64]}}, "the first cell": {"vectors, Å": [[-0.035, -8.867, -8.89], [0.003, -9.014, 9.038], [-13.422, -0.024, -0.029]], "atoms, Å": [["N", -2.33, -9.61, 6.1], ["N", -6.5, -14.2, -2.86], ["N", -5.92, -4.58, -1.51], ["N", -13.35, -8.49, 3.78], ["N", -5.88, -9.02, -1.59], ["N", -11.08, -9.74, 1.88], ["N", -8.87, -12.88, 3.81], ["N", -7.47, -6.76, 3.87], ["N", -9.65, -11.94, -2.24], ["N", -3.6, -9.56, -0.17], ["N", -11.44, -8.22, 6.89], ["N", -4.37, -8.39, 8.27], ["Si", -5.16, -9.74, 3.84], ["Si", -6.02, -12.93, 1.59], ["Si", -7.95, -11.87, 2.76], ["Si", -7.49, -10.51, 0.7], ["Si", -4.86, -5.44, -0.48], ["Si", -6.04, -8.09, -3.02], ["Si", -8.37, -7.46, -1.48], ["Si", -7.47, -6.04, -3.73], ["Si", -5.12, -5.18, 3.78], ["Si", -6.01, -8.3, 1.62], ["Si", -8.56, -7.69, 2.87], ["Si", -7.48, -6.03, 0.76], ["Si", -5.17, -14.23, -0.59], ["Si", -5.92, -8.36, 6.07], ["Si", -8.28, -7.53, 7.49], ["Si", -7.9, -5.74, 5.21], ["Si", -5.28, -0.85, -0.65], ["Si", -5.96, -3.68, -2.98], ["Si", -8.26, -2.94, -1.45], ["Si", -7.36, -10.58, 5.34], ["Si", -5.21, -9.57, -5.12], ["Si", -5.98, -3.78, 1.57], ["Si", -8.23, -2.88, 2.85], ["Si", -7.44, -1.54, 0.73], ["Si", -5.25, -9.94, -0.3], ["Si", -6.21, -12.49, -2.95], ["Si", -8.19, -11.99, -1.33], ["Si", -7.47, -10.36, -3.82], ["Si", -5.18, -5.17, -5.12], ["Si", -6.05, -8.21, -7.33], ["Si", -8.31, -7.38, -5.97], ["Si", -7.49, -15.06, 0.89], ["Si", -0.82, -9.92, 3.68], ["Si", -1.56, -12.8, 1.62], ["Si", -3.85, -12.03, 2.98], ["Si", -2.97, -10.73, 0.94], ["Si", -0.7, -5.13, -0.68], ["Si", -1.5, -8.15, -2.95], ["Si", -3.67, -7.34, -1.6], ["Si", -2.92, -5.94, -3.73], ["Si", -0.7, -5.12, 3.78], ["Si", -1.59, -8.21, 1.53], ["Si", -3.69, -7.38, 2.98], ["Si", -2.81, -5.92, 0.81], ["Si", -0.75, -14.03, -0.56], ["Si", -1.45, -8.12, 6.15], ["Si", -3.49, -7.31, 7.26], ["Si", -2.84, -5.93, 5.14], ["Si", -0.62, -0.73, -0.62], ["Si", -1.54, -3.73, -2.9], ["Si", -3.71, -2.88, -1.43], ["Si", -3.12, -10.66, 4.98], ["Si", -0.72, -9.58, -5.09], ["Si", -1.51, -3.74, 1.59], ["Si", -3.82, -11.8, -5.92], ["Si", -2.91, -1.62, 0.89], ["Si", -0.74, -9.64, -0.69], ["Si", -1.59, -12.63, -2.87], ["Si", -3.84, -11.97, -1.52], ["Si", -2.99, -10.43, -3.76], ["Si", -0.71, -5.14, -5.15], ["Si", -1.51, -8.18, -7.29], ["Si", -3.76, -7.33, -5.9], ["Si", -2.94, -15.0, 0.87], ["Si", -9.4, -9.97, 3.9], ["Si", -10.55, -12.78, 1.58], ["Si", -12.76, -11.92, 3.04], ["Si", -12.12, -10.46, 0.66], ["Si", -9.72, -5.19, -0.68], ["Si", -10.55, -8.18, -2.93], ["Si", -12.75, -7.38, -1.58], ["Si", -11.94, -5.99, -3.76], ["Si", -9.74, -5.03, 3.6], ["Si", -10.67, -8.09, 1.47], ["Si", -12.66, -7.32, 2.68], ["Si", -11.94, -5.94, 0.61], ["Si", -9.75, -14.21, -0.53], ["Si", -10.37, -8.43, 5.52], ["Si", -12.81, -16.14, -1.26], ["Si", -12.0, -6.05, 5.14], ["Si", -9.59, -0.79, -0.68], ["Si", -10.51, -3.81, -2.88], ["Si", -12.75, -2.99, -1.49], ["Si", -11.89, -10.72, 5.46], ["Si", -9.71, -9.56, -5.18], ["Si", -10.54, -3.75, 1.52], ["Si", -12.8, -11.8, -5.95], ["Si", -11.9, -1.59, 0.75], ["Si", -9.74, -9.65, -0.65], ["Si", -10.72, -12.97, -3.09], ["Si", -12.79, -11.87, -1.5], ["Si", -11.93, -10.4, -3.74], ["Si", -9.84, -5.29, -5.16], ["Si", -10.54, -8.23, -7.36], ["Si", -12.76, -7.36, -5.99], ["Si", -11.93, -14.95, 0.84], ["Co", -8.32, -12.85, 0.73], ["Co", -7.35, -9.69, 3.02], ["Co", -5.35, -10.75, 1.77], ["Co", -6.03, -11.94, 3.94], ["Co", -8.29, -8.25, -3.76], ["Co", -7.59, -5.31, -1.54], ["Co", -5.13, -6.02, -2.85], ["Co", -6.12, -7.34, -0.49], ["Co", -8.35, -8.33, 0.71], ["Co", -7.35, -5.03, 2.85], ["Co", -5.15, -6.05, 1.67], ["Co", -5.81, -7.54, 3.88], ["Co", -8.14, -8.35, 5.23], ["Co", -7.48, -14.18, -1.2], ["Co", -4.92, -6.28, 5.98], ["Co", -6.15, -16.32, -0.47], ["Co", -8.15, -3.84, -3.54], ["Co", -7.36, -9.68, 7.45], ["Co", -5.12, -10.63, 6.16], ["Co", -6.1, -2.89, -0.51], ["Co", -8.34, -3.84, 0.67], ["Co", -7.41, -9.52, -6.03], ["Co", -5.17, -10.44, -7.28], ["Co", -6.09, -11.72, -5.08], ["Co", -8.54, -12.43, -3.93], ["Co", -7.62, -9.74, -1.54], ["Co", -5.17, -10.5, -2.83], ["Co", -6.04, -12.0, -0.59], ["Co", -8.36, -8.27, -8.23], ["Co", -7.36, -14.17, 3.04], ["Co", -5.12, -15.09, 1.73], ["Co", -6.1, -7.29, -5.11], ["Co", -3.84, -12.84, 0.74], ["Co", -2.96, -9.65, 2.9], ["Co", -0.8, -10.59, 1.54], ["Co", -1.61, -11.98, 3.9], ["Co", -3.85, -8.19, -3.81], ["Co", -2.83, -5.08, -1.55], ["Co", -0.67, -5.99, -2.86], ["Co", -1.6, -7.27, -0.67], ["Co", -3.79, -7.95, 0.74], ["Co", -2.86, -5.06, 2.93], ["Co", -0.67, -5.98, 1.58], ["Co", -1.57, -7.26, 3.83], ["Co", -3.71, -8.33, 5.11], ["Co", -2.89, -14.04, -1.45], ["Co", -0.68, -14.85, -2.78], ["Co", -1.55, -16.29, -0.49], ["Co", -3.79, -3.78, -3.78], ["Co", -2.88, -9.66, 7.9], ["Co", -0.6, -10.64, 6.18], ["Co", -1.55, -2.86, -0.58], ["Co", -3.78, -3.82, 0.74], ["Co", -2.89, -9.54, -5.93], ["Co", -0.67, -10.44, -7.24], ["Co", -1.62, -11.75, -5.05], ["Co", -3.86, -12.68, -3.77], ["Co", -2.71, -9.54, -1.75], ["Co", -0.64, -10.5, -2.86], ["Co", -1.64, -11.86, -0.62], ["Co", -3.71, -8.25, -7.97], ["Co", -2.9, -14.11, 3.02], ["Co", -0.67, -15.0, 1.71], ["Co", -1.58, -7.28, -5.06], ["Co", -12.81, -12.73, 0.77], ["Co", -11.56, -9.49, 3.69], ["Co", -9.52, -10.74, 1.63], ["Co", -10.62, -11.91, 3.95], ["Co", -12.79, -8.24, -3.82], ["Co", -11.88, -5.12, -1.59], ["Co", -9.66, -6.02, -2.92], ["Co", -10.59, -7.36, -0.66], ["Co", -12.94, -8.17, 0.53], ["Co", -11.94, -5.1, 2.83], ["Co", -9.66, -6.0, 1.53], ["Co", -10.6, -7.13, 3.68], ["Co", -12.78, -8.28, 5.5], ["Co", -11.94, -14.02, -1.42], ["Co", -9.76, -6.22, 6.17], ["Co", -10.6, -16.37, -0.45], ["Co", -12.81, -3.86, -3.81], ["Co", -11.75, -9.89, 7.62], ["Co", -9.58, -10.67, 6.17], ["Co", -10.53, -2.94, -0.62], ["Co", -12.8, -3.82, 0.67], ["Co", -11.89, -9.54, -6.03], ["Co", -9.66, -10.47, -7.31], ["Co", -10.66, -11.73, -5.13], ["Co", -12.83, -12.68, -3.78], ["Co", -11.88, -9.57, -1.55], ["Co", -9.65, -10.27, -3.0], ["Co", -10.69, -11.82, -0.52], ["Co", -12.81, -8.24, -8.24], ["Co", -11.9, -14.11, 2.98], ["Co", -9.7, -15.09, 1.71], ["Co", -10.6, -7.37, -5.11]]}, "notes_on_the_results": {"doubts": ["Above about 300 µΩ·cm, localisation and the functionals' too small gaps matter, so the true value may be far higher.", "The perfect crystal should give zero, but gives 310 µΩ·cm in PBEsol, 370 µΩ·cm in r²SCAN and 290 µΩ·cm in LDA, as the fit can take low transitions between a crystal's own bands for scattering. But these cells' spectrum in PBEsol is flat on average up to 0.3 eV, and each method's value is within 10% of what its lowest 0.05 eV gives with no fit, so the fit probably doesn't err so here.", "The perfect crystal has few or slow carriers, which so few k-points sample poorly, so with few or weak defects the value may be off severalfold."]}, "run_times": ["relaxations with the learned potential PET-MAD, and not DFT, 5 runs (57 to 204 atoms): 34 to 109 s each on 4 vCPUs (AMD EPYC).", "PBEsol test for moments, in VASP, 4 runs (192 to 204 atoms): 1,492 to 2,296 s each on 32 vCPUs (AMD EPYC, Intel Xeon).", "PBEsol relaxation, in VASP, 6 runs (192 to 204 atoms): 610 to 5,920 s each on 32 vCPUs (AMD EPYC, Intel Xeon).", "r²SCAN single point with optical matrix elements, in VASP, 6 runs (192 to 204 atoms): 1,441 to 13,126 s each on 32 vCPUs (AMD EPYC, Intel Xeon).", "PBEsol single point with optical matrix elements, in VASP, 6 runs (192 to 204 atoms): 1,118 to 7,017 s each on 32 vCPUs (AMD EPYC, Intel Xeon).", "LDA single point with optical matrix elements, in VASP, 6 runs (192 to 204 atoms): 1,135 to 5,719 s each on 32 vCPUs (AMD EPYC, Intel Xeon)."]}